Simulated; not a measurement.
{"formula": "GaAlSe2", "space_group": "I4/mcm", "property": "dielectric response", "method": {"name": "r²SCAN perturbation theory, at 0 K", "program": "dft", "known_error": "In our tests against measurements, in r²SCAN, electronic permittivities of main-group and closed-shell compounds were typically 4% too high (65 crystals)."}, "notes": ["In our tests on crystals that have gaps under 1.5 eV and no Pb or Bi, the electronic permittivity was up to 40% off.", "The indices and the reflectance, at normal incidence, hold well below the gap and above the vibrations, and the polarisability is by Clausius and Mossotti's relation. A single permittivity is a mean over directions, and the single index and the reflectance follow from the mean electronic permittivity. The principal indices are listed lowest first, and the birefringence is their spread.", "Tensors have x along a and y in the plane of a and b, and a Born tensor is that of the atom at its site's listed position, with a row for each direction of the field.", "The listed frequencies are harmonic, at Γ and transverse, with each degenerate set given once, and a negative one is imaginary. Stability away from Γ wasn't calculated."], "caution": "Some of these results are doubtful; see the notes after them.", "values": {"static_permittivity": null, "electronic_permittivity": 9.21, "ionic_permittivity": null, "refractive_index": 3.03, "principal_refractive_indices": [3.006, 3.006, 3.09], "birefringence": 0.084, "reflectance_below_the_gap": 0.254, "electronic_polarisability_Å3_per_formula_unit": 16.7, "static_permittivity_tensor": null, "electronic_permittivity_tensor": [[9.04, 0, 0], [0, 9.04, 0], [0, 0, 9.55]], "born_charges_e": [{"site": "Ga", "mean": 2.82, "tensor": [[3.0, 0, 0], [0, 3.0, 0], [0, 0, 2.44]]}, {"site": "Al", "mean": 2.45, "tensor": [[2.01, 0, 0], [0, 2.01, 0], [0, 0, 3.34]]}, {"site": "Se", "mean": -2.63, "tensor": [[-2.51, 0.04, 0], [0.04, -2.51, 0], [0, 0, -2.89]]}], "infrared_active_frequencies_cm-1": [-59, -11, 114, 328, 355], "permittivity_that_each_adds": null, "other_optical_frequencies_cm-1": [-60, -28, 78, 99, 112, 173, 173, 212, 296, 416], "highest_polar_longitudinal_frequency_cm-1": 376}, "structure": {"cell": {"a": 7.851, "c": 6.193}, "sites": [["Ga", "4a", 0, 0, 0.25], ["Al", "4b", 0, 0.5, 0.25], ["Se", "8h", 0.1656, 0.6656, 0]], "relaxed_in": "r²SCAN", "starting_structure": "a calculated one from the Alexandria database"}, "ground_state": {"method": "r²SCAN", "program": "dft", "energy_above_hull_meV_per_atom": 127, "magnetic_order": "none"}, "notes_on_the_results": {"notes": ["The least direct gap is only 0.41 eV in r²SCAN, whose gaps are usually too narrow, so the electronic permittivity and the figures that grow with it may be too large. In our tests r²SCAN's ε∞ was 7% above measurement in GaAs, but 29% in Cu₂O, whose band edge has d states.", "The static permittivity is too unsure to count as a result. A vibration at Γ is imaginary, at 60i cm⁻¹, so in r²SCAN the crystal would distort, unless zero-point motion or heat holds it. The ions' response holds only at a minimum. Moving the atoms along the vibration at 60i cm⁻¹ would lower the space group to C2/c or C2/m, or further, depending on how its components are combined. From the electrons and the real vibrations alone, the static permittivity would be 10.7 in the plane of a and b and 12.4 along c, with a mean of 11.3. That leaves out a polar vibration that came out imaginary or at zero, so a real crystal's value may be far higher for a field along that vibration's dipole.", "The lowest optical vibration's kinetic energy is 96% Ga, and the highest one's 89% Al and 11% Se.", "The structure's symmetry forbids piezoelectricity.", "The remaining notes are on the crystal's structure and ground state.", "In r²SCAN, a gap as narrow as this crystal's is often half the real one, or less."]}, "run_times": {"this_property": ["r²SCAN DFPT Γ-point phonons, permittivity and Born charges with their ground state (8 atoms, 192 k-points, further k-points of its own for the field's response): 73 s on 16 vCPUs (Intel Xeon)."]}}